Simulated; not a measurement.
{"formula": "Be4Te3Se", "space_group": "P-4m2", "property": "point defect", "of": {"defect": "Be vacancy", "site": ["Be", "2g", 0, 0.5, 0.6103]}, "method": {"name": "HSE06 supercell at one k-point, with the atoms held where r²SCAN left them after a search in PBEsol, and corrected for its size", "program": "VASP 6.6.1, with our DFT code for the band gap and the permittivities, and pydefect 0.10.1 for the correction", "known_error": "This sort of defect wasn't checked systematically, but donors' levels deeper than 0.1 eV were 0.3 eV from measured ones on average, and anion vacancies' 0.5 eV; it binds localised holes less deeply than our study in r²SCAN, by up to 2 eV in the widest gaps."}, "notes": ["At a charge of 0 or above, the vacancy's holes can bond the anions around it in many ways. So further starting structures brought those anions together, or moved one towards the empty site. The most promising new structures, if any, were also relaxed in r²SCAN, and count where it finds them clearly lower. A still lower one isn't ruled out.", "The remaining notes are on the crystal's structure and ground state.", "The gap in r²SCAN is typically 20 to 30% too narrow, by our tests.", "With spin–orbit coupling a gap in r²SCAN is usually too narrow, so it needn't be nearer the real one than the gap without."], "caution": "Some of these results are doubtful; see the notes after them.", "values": {"host_band_gap_eV": 2.63, "stable_charges": [0, -1, -2], "further_charges_may_be_stable": true, "transition_levels": [{"charges": "0/-1", "above_valence_band_eV": null, "below_conduction_band_eV": null}, {"charges": "-1/-2", "above_valence_band_eV": 0.79, "below_conduction_band_eV": 1.84}]}, "structure": {"cell": {"a": 3.92, "c": 11.049}, "sites": [["Be", "2g", 0, 0.5, 0.13], ["Be", "2g", 0, 0.5, 0.6103], ["Te", "1a", 0, 0, 0], ["Te", "2f", 0.5, 0.5, 0.2595], ["Se", "1d", 0, 0, 0.5]], "relaxed_in": "r²SCAN", "starting_structure": "a calculated one, made by putting other elements into a structure from the Materials Project or the Crystallography Open Database and relaxing it with the learned potential PET-OMat"}, "ground_state": {"method": "r²SCAN", "program": "our DFT code", "energy_above_hull_meV_per_atom": 28, "magnetic_order": "none"}, "notes_on_the_results": {"notes": ["Charges from +4 to −2 were calculated, in a supercell of 64 atoms whose images lie 11.1 Å apart. There, at one mean-value k-point, away from Γ, VASP relaxed 25 defect structures with PBEsol, and then, with r²SCAN, the best at each charge that the defect held. A relaxation stops, often at its first step in the second functional, once it is predicted to gain under 4 meV more in the first or 8 meV in the second, and that gain is counted. One that runs out of steps may have up to 50 meV left. The size correction (after Kumagai and Oba) uses a static permittivity of 8.1 to 8.2 by axis. Of two sites it is on the one that is lowest at a charge of −2, by 0.12 eV in PBEsol. Its other charges were started only there, and on another site its levels may differ.", "VASP then ran HSE06 on three of the defect's structures and on the perfect cell, with the atoms held. Those are the states that were stable in r²SCAN or might become so, and the hybrid hasn't tested any other charge. The valence-band top is the perfect cell's highest level, moved by r²SCAN's step from its k-point to the true top, and the gap of 2.6 eV is HSE06's by our DFT code. These values leave out spin–orbit coupling, which narrows the ground state's gap by 0.28 eV.", "As the Fermi level rises through the gap, the defect's charge goes from 0 to −1, then −2. (0/−1) isn't settled: at a charge of 0, a further hole may well be held like the one before it, but this method can't show by how much. (−1/−2) lies 0.79 eV above the valence-band top and 1.84 eV below the conduction-band bottom. It isn't known whether the defect can turn positive.", "Counting from the valence-band top, the study from r²SCAN's energies, in the same gap, has (0/−1) not settled; (−1/−2) at 1.00 eV. That study's energy at a charge of −1 isn't plain r²SCAN's, whose self-interaction tends to spread a carrier. The trapped hole's energy is taken from its orbital, as calculated in the same structure without that carrier.", "At a charge of −2, its 2 nearest Se (at first 2.31 Å away) move about 0.1 Å outwards, and its 2 nearest Te (at first 2.43 Å away) move about 0.1 Å inwards. At a charge of −1, with one unpaired electron and 62% of the atoms' spin on two Te, its 2 nearest Se (at first 2.31 Å away) move about 0.1 Å outwards, and its 2 nearest Te (at first 2.43 Å away) move about 0.1 Å inwards.", "With self-interaction taken out, the study in r²SCAN traps a hole 1.00 eV from the valence-band top, at a charge of −1. Methods can differ by half an eV or more on such a carrier, even on one structure.", "HSE06 often makes so wide a gap too narrow, by a few tenths of an eV or, in the widest, by over 2 eV, so levels may lie further from one edge or both than is given, and one just inside the true gap may be missed."]}, "run_times": {"this_property": ["Our DFT code, r²SCAN single point (8 atoms, 50 k-points): 6 s on 4 vCPUs (AMD EPYC).", "Our DFT code, HSE06 single point with band energies (8 atoms, 50 k-points, bands at 3 k-points): 40 s on 16 vCPUs (AMD EPYC).", "Our DFT code, r²SCAN single point with band energies (8 atoms, 128 k-points, bands at 4 k-points): 10 s on 4 vCPUs (AMD EPYC).", "Our DFT code, r²SCAN DFPT Γ-point phonons, permittivity and Born charges with their ground state (8 atoms, 100 k-points, further k-points of its own for the field's response): 30 s on 16 vCPUs (AMD EPYC).", "pydefect, finite-size charge corrections, 28 runs: 2 to 4 s each on 4 vCPUs, summing to 80 s.", "Its runs, timed or not, include those on the perfect crystal, and the semilocal search for the defect's structures."]}}